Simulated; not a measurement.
{"formula": "Li3Hg2SbO6", "space_group": "C2/m", "property": "spin–orbit splittings at the band edges", "method": {"name": "r²SCAN with spin–orbit coupling", "program": "dft", "known_error": "In our tests on 11 semiconductors with no atom heavier than tellurium, r²SCAN's split-off energies were typically 5% under the measured ones (in Carrier and Wei, arXiv:cond-mat/0403409), while its gaps are usually too narrow, and its spin splittings have had only one test against measurement (Sakano et al., arXiv:1205.3005)."}, "notes": ["The bands, and so the gap, were made self-consistent with spin–orbit coupling, with no atom moved.", "The crystal has an inversion, which with time reversal keeps every level twofold, so no band's spins are split.", "Coordinates of k are in the reciprocal axes of the conventional cell."], "structure": {"cell": {"a": 5.652, "b": 10.072, "c": 5.302, "beta": 110.99}, "sites": [["Li", "2a", 0, 0, 0], ["Li", "4g", 0, 0.3662, 0], ["Hg", "4h", 0, 0.1736, 0.5], ["Sb", "2d", 0, 0.5, 0.5], ["O", "4i", 0.2803, 0, 0.7263], ["O", "8j", 0.2133, 0.3619, 0.7512]], "relaxed_in": "r²SCAN", "starting_structure": "a guess, made by putting other elements into a structure that a learned potential had relaxed, and scaling its cell"}, "values": {"r²SCAN_gap_without_the_coupling_eV": 1.04, "r²SCAN_gap_with_the_coupling_eV": 1.0, "valence_top_at": "near k = (0.31, 0, −0.59)", "conduction_bottom_at": "Γ", "valence_spin_splitting_meV": 0, "valence_spin_splitting_coefficient_α_eV_Å": 0, "conduction_spin_splitting_meV": 0, "conduction_spin_splitting_coefficient_α_eV_Å": 0}, "ground_state": {"method": "r²SCAN", "program": "dft", "energy_above_hull_meV_per_atom": 109, "magnetic_order": "none"}, "notes_on_the_results": {"notes": ["Without the coupling, neither edge is a threefold level that lies clear of the other bands, so no split-off energy is given.", "The remaining notes are on the crystal's structure and ground state.", "At its size, the gap in r²SCAN is typically 20 to 40% too narrow, by our tests, and can be under half the real one."]}, "run_times": {"this_property": ["r²SCAN+SOC single point with band energies (12 atoms, 80 k-points, with a search for the band edges over many further k-points): 14 s on 16 vCPUs (Intel Xeon)."]}}